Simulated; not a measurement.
{"material": "amorphous SiO₂/largely crystalline HfO₂ with an oxide layer of 75% Gd and 25% In", "family": "dipole layers between amorphous silica and largely crystalline hafnia", "design": {"dopant": "Gd", "codopant": "In", "share": 25}, "added_cations_1e14_per_cm2": {"Gd": 5.44, "In": 1.81}, "method": "Learned potentials made this structure. NEP89 quenched the two films, and PET-MAD relaxed them, and then, with every mass set to 25 u, melted the middle of the stack at 5000 K, held it at 3200 K for 4.5 ps, cooled it to 1400 K in 9 ps and then to 100 K, and relaxed it. r²SCAN in VASP at 420 eV (PAW, Γ point, dipole correction) then relaxed it for up to 12 steps, towards 0.12 eV/Å. Atoms tagged 0 stayed where the potentials put them, and those tagged 2 moved as one body. A threshold shift is the vacuum step of a blank, which is the same stack with a layer of HfO₂, less this stack's. The learned potential is poor for open 4f shells, so it melted Y in place of Gd, and only the DFT relaxation tells the two apart. There Gd is trivalent, with its 4f electrons held in the core, so their levels are left out of the gap. Our DFT code has no PAW file of Eu, Gd or Yb with 4f in the core, so VASP calculated these cells. The undoped ones are our DFT code's.", "check_against_measurements": "This method missed its check: for six elements, differences between mean shifts were 0.32 V off, where 0.25 was allowed and predicting no change gives 0.44. That supports a large change's direction, and not its size. The other quantities are unchecked. Measured with Gd alone, in other stacks: about −0.35 V from a cap of unknown dose, though +0.11 V without the gate's silicon overlayer (Caraveo-Frescas et al., Applied Physics Letters, 2012). No measured shift was compared for In.", "limits": "There is no silicon channel, gate metal or fixed charge, and the layer was put at the interface by hand. The potentials have no explicit long-range electrostatics. PET-MAD's energies favour large dipoles more than r²SCAN's do, so it probably exaggerates differences between layers. The slab's free faces can set its gap. The melt's height is fixed by an assumed volume for each oxide, which the added thickness mostly repeats.", "note": "This is one small glass. Its step scatters from glass to glass by 0.6 to 1.2 V, depending on the layer, so only the mean of many is a prediction. A state's shares are of its weight inside VASP's PAW spheres, and another division would give other shares.", "zero_of_the_shifts": "The blank only adds HfO₂ to HfO₂, which should shift nothing, yet its vacuum step lies 0.26 ± 0.05 V from that of the stack with no layer, for an unknown cause. So the zero of these shifts is unsure by about that much, and those from the blank were mostly more negative than the measured ones.", "threshold_shift_of_all_cells_V": {"mean": -0.324, "standard_error": 0.075, "cells": 127, "mean_from_the_stack_with_no_layer": -0.064}, "r2SCAN": {"vacuum_step_hafnia_less_silica_eV": -1.575, "slab_gap_eV": 3.487, "highest_filled_state_shares": {"Si": 0.01, "O": 0.95, "Hf": 0.0, "Gd": 0.04, "In": 0.0}, "lowest_empty_state_shares": {"Si": 0.01, "O": 0.28, "Hf": 0.34, "Gd": 0.07, "In": 0.29}, "threshold_shift_V": -0.517, "largest_force_left_eV_per_angstrom": 0.695, "dopants": {"Gd": {"effective_coordination_number": 5.44, "oxygen_bond_angstrom": 2.304, "share_of_its_oxygens_on_Si": 0.52, "share_of_its_oxygens_on_Hf": 0.56}, "In": {"effective_coordination_number": 4.83, "oxygen_bond_angstrom": 2.164, "share_of_its_oxygens_on_Si": 0.4, "share_of_its_oxygens_on_Hf": 0.4}}, "Si_O_Si_bridges": 39, "oxygens_on_one_Si": 18, "O_O_bonds": 0}, "structure_from_the_learned_potentials": {"cell_angstrom": [10.5, 10.5, 29.0], "elements": "Si O Si Si Si O O O O Si O O Si O O O O O Si O O Si O O Si Si O Si O Si O O O O Si O O Si O Si O O O Si Si O Si Si Si O Si O O O Si O O O O O O O O Si O O O O O Si O O O Hf Hf Hf Hf Hf Hf O Hf O Hf O O O O O Hf Hf O O O O Hf O O O Hf O O O O O Hf O O O O Hf Hf Hf Hf O O O O O O O O Hf O Hf O O O Hf O O O O Hf O O O O Hf O Hf O O Hf O Gd Gd O Gd O O Gd O In O O O O Gd O O Gd O O In", "tags": "11110110001110111110001100100110001001000111100100111100011001000011011112122121111121212221122221111212121121221211221111211221112211222222122211111111111111111111", "positions_angstrom": [[0.31, 7.541, 11.042], [10.482, 8.238, 12.464], [4.932, 9.47, 11.791], [2.669, 7.941, 9.244], [8.864, 7.868, 6.289], [10.266, 1.5, 11.812], [1.822, 7.971, 10.635], [5.533, 2.681, 6.626], [7.373, 4.471, 5.986], [2.384, 2.802, 8.842], [10.244, 0.791, 17.819], [9.076, 3.698, 10.366], [5.765, 6.855, 10.87], [10.433, 10.126, 8.517], [3.296, 9.423, 9.15], [8.679, 1.052, 9.78], [9.462, 7.907, 10.142], [3.345, 1.659, 9.532], [8.155, 7.378, 9.324], [9.747, 3.645, 5.337], [7.304, 3.575, 8.43], [9.928, 2.061, 5.718], [6.162, 9.114, 12.781], [0.369, 5.932, 11.141], [4.35, 5.27, 8.746], [6.373, 3.944, 7.137], [10.311, 9.207, 15.476], [0.784, 9.171, 7.505], [3.167, 4.187, 8.627], [10.228, 5.215, 16.536], [0.767, 3.791, 12.538], [6.188, 0.344, 5.608], [8.029, 0.079, 7.453], [1.421, 7.861, 8.191], [0.976, 2.527, 11.532], [2.064, 2.247, 7.378], [4.922, 0.519, 7.96], [3.691, 6.913, 15.612], [10.311, 8.581, 6.368], [8.949, 4.845, 6.119], [3.718, 6.763, 8.826], [1.423, 6.208, 13.571], [8.917, 4.224, 16.671], [8.607, 4.374, 9.023], [4.151, 0.281, 9.323], [1.906, 10.106, 6.822], [2.13, 1.106, 6.245], [8.714, 1.04, 11.468], [5.07, 1.144, 6.46], [5.334, 5.141, 7.478], [2.961, 1.022, 13.347], [3.72, 2.149, 14.248], [5.166, 10.477, 10.55], [8.019, 5.798, 9.564], [7.746, 10.481, 5.847], [3.649, 1.097, 5.662], [9.071, 6.394, 5.614], [5.229, 5.436, 10.162], [4.056, 5.37, 15.405], [9.815, 1.931, 7.346], [0.899, 1.515, 5.247], [2.31, 1.756, 12.051], [9.45, 4.824, 7.676], [9.256, 0.728, 8.285], [8.181, 7.773, 7.774], [7.981, 8.925, 5.407], [3.946, 10.278, 12.815], [6.721, 6.385, 12.085], [8.751, 1.072, 5.13], [0.377, 5.374, 12.703], [6.747, 7.868, 9.979], [1.212, 2.943, 9.951], [0.947, 4.618, 15.754], [7.099, 9.015, 23.441], [5.162, 7.379, 18.482], [8.849, 6.431, 22.342], [5.346, 1.179, 22.339], [3.563, 4.71, 19.69], [5.347, 6.429, 22.343], [6.727, 6.14, 17.987], [7.019, 5.043, 19.715], [2.233, 7.328, 16.259], [6.866, 2.102, 14.758], [10.21, 3.171, 18.76], [1.846, 10.31, 23.81], [8.867, 0.899, 20.246], [0.102, 5.022, 21.863], [3.623, 6.076, 18.21], [0.098, 9.018, 23.442], [1.847, 6.429, 22.346], [0.094, 10.272, 21.858], [1.801, 0.529, 19.985], [1.79, 6.23, 20.152], [3.596, 10.267, 21.855], [0.098, 3.766, 23.444], [7.099, 2.292, 22.052], [1.845, 2.616, 23.867], [3.616, 3.483, 17.863], [5.612, 8.941, 14.716], [6.03, 0.288, 15.111], [3.294, 8.537, 18.849], [8.849, 7.867, 23.869], [0.523, 8.628, 18.52], [5.347, 10.308, 23.812], [7.165, 10.374, 19.667], [0.099, 7.548, 22.052], [6.218, 2.959, 16.477], [7.194, 7.752, 14.849], [8.846, 10.308, 23.816], [3.813, 10.249, 19.705], [8.849, 1.18, 22.341], [3.598, 9.016, 23.44], [10.395, 10.255, 19.543], [1.847, 7.869, 23.87], [5.313, 6.27, 20.224], [4.942, 7.695, 16.448], [7.1, 10.266, 21.856], [3.597, 7.542, 22.054], [5.277, 3.732, 19.832], [8.555, 9.147, 18.814], [3.782, 7.939, 14.324], [5.411, 2.392, 18.267], [0.097, 2.3, 22.049], [8.688, 2.364, 17.641], [8.627, 1.746, 15.607], [7.098, 7.542, 22.052], [8.844, 5.058, 23.813], [1.893, 7.21, 18.292], [7.073, 0.996, 18.056], [3.882, 0.948, 18.174], [5.348, 2.616, 23.866], [3.594, 5.015, 21.86], [0.174, 4.774, 19.802], [5.426, 1.021, 20.215], [7.095, 5.016, 21.858], [3.597, 2.293, 22.052], [5.346, 5.057, 23.816], [3.596, 3.764, 23.443], [8.849, 2.617, 23.869], [1.845, 1.181, 22.338], [1.919, 3.636, 19.982], [5.348, 7.867, 23.866], [7.098, 3.764, 23.441], [1.847, 5.059, 23.822], [7.218, 5.526, 15.734], [1.433, 8.284, 14.147], [5.644, 9.057, 19.455], [8.226, 8.09, 12.787], [7.733, 2.065, 12.373], [9.298, 5.56, 13.15], [0.16, 0.846, 15.32], [9.354, 6.551, 16.086], [2.855, 3.654, 15.542], [4.561, 7.936, 11.259], [6.973, 4.045, 14.159], [1.805, 0.111, 14.075], [7.462, 3.347, 18.879], [7.828, 4.346, 12.094], [8.492, 10.07, 12.047], [8.869, 5.788, 20.176], [1.826, 2.143, 18.294], [1.621, 2.084, 16.194], [0.35, 5.767, 18.004], [9.394, 8.372, 17.078]]}, "structure_after_r2SCAN": {"cell_angstrom": [10.5, 10.5, 29.0], "elements": "Si O Si Si Si O O O O Si O O Si O O O O O Si O O Si O O Si Si O Si O Si O O O O Si O O Si O Si O O O Si Si O Si Si Si O Si O O O Si O O O O O O O O Si O O O O O Si O O O Hf Hf Hf Hf Hf Hf O Hf O Hf O O O O O Hf Hf O O O O Hf O O O Hf O O O O O Hf O O O O Hf Hf Hf Hf O O O O O O O O Hf O Hf O O O Hf O O O O Hf O O O O Hf O Hf O O Hf O Gd Gd O Gd O O Gd O In O O O O Gd O O Gd O O In", "tags": "11110110001110111110001100100110001001000111100100111100011001000011011112122121111121212221122221111212121121221211221111211221112211222222122211111111111111111111", "positions_angstrom": [[0.296, 7.376, 10.914], [10.377, 8.034, 12.32], [4.977, 9.413, 11.738], [2.672, 7.936, 9.248], [8.864, 7.868, 6.289], [10.093, 1.602, 11.894], [1.83, 7.835, 10.637], [5.533, 2.681, 6.626], [7.373, 4.471, 5.986], [2.384, 2.802, 8.842], [9.728, 0.235, 17.428], [9.09, 3.588, 10.31], [5.801, 6.834, 10.888], [10.433, 10.126, 8.517], [3.26, 9.446, 9.219], [8.651, 0.974, 9.779], [9.566, 7.862, 9.946], [3.392, 1.697, 9.536], [8.185, 7.337, 9.305], [9.747, 3.645, 5.337], [7.304, 3.575, 8.43], [9.928, 2.061, 5.718], [6.157, 9.103, 12.816], [0.305, 5.765, 10.975], [4.35, 5.27, 8.746], [6.373, 3.944, 7.137], [9.818, 8.916, 14.832], [0.784, 9.171, 7.505], [3.167, 4.187, 8.627], [9.805, 4.825, 16.067], [1.014, 3.679, 12.43], [6.188, 0.344, 5.608], [8.029, 0.079, 7.453], [1.421, 7.861, 8.191], [0.939, 2.42, 11.432], [2.064, 2.247, 7.378], [4.922, 0.519, 7.96], [3.479, 6.566, 15.264], [10.311, 8.581, 6.368], [8.949, 4.845, 6.119], [3.718, 6.763, 8.826], [1.466, 6.084, 13.298], [8.571, 3.743, 16.195], [8.631, 4.341, 9.009], [4.162, 0.292, 9.331], [1.906, 10.106, 6.822], [2.13, 1.106, 6.245], [8.593, 1.011, 11.411], [5.07, 1.144, 6.46], [5.334, 5.141, 7.478], [2.833, 0.791, 13.183], [3.58, 1.983, 14.003], [5.22, 10.46, 10.529], [8.052, 5.754, 9.612], [7.746, 10.481, 5.847], [3.649, 1.097, 5.662], [9.071, 6.394, 5.614], [5.268, 5.43, 10.149], [3.827, 5.023, 15.05], [9.815, 1.931, 7.346], [0.899, 1.515, 5.247], [2.143, 1.425, 11.853], [9.45, 4.824, 7.676], [9.256, 0.728, 8.285], [8.181, 7.773, 7.774], [7.981, 8.925, 5.407], [3.889, 10.127, 12.69], [6.684, 6.393, 12.17], [8.751, 1.072, 5.13], [0.382, 5.189, 12.546], [6.808, 7.832, 10.012], [1.136, 2.84, 9.865], [0.585, 4.478, 15.207], [6.649, 8.32, 22.992], [4.686, 6.799, 18.207], [8.399, 5.736, 21.893], [4.896, 0.484, 21.89], [3.107, 4.098, 19.222], [4.896, 5.734, 21.894], [6.279, 5.598, 17.722], [6.576, 4.4, 19.319], [2.026, 6.99, 15.937], [6.334, 1.836, 14.364], [9.769, 2.621, 18.268], [1.395, 9.615, 23.361], [8.416, 0.279, 19.839], [-0.348, 4.327, 21.414], [3.16, 5.514, 17.788], [-0.352, 8.323, 22.993], [1.396, 5.734, 21.897], [-0.356, 9.577, 21.408], [1.346, -0.075, 19.526], [1.342, 5.607, 19.718], [3.145, 9.572, 21.406], [-0.352, 3.07, 22.994], [6.648, 1.597, 21.602], [1.395, 1.921, 23.418], [3.167, 2.925, 17.318], [5.359, 8.797, 14.679], [5.424, 0.133, 15.149], [2.822, 7.906, 18.626], [8.398, 7.172, 23.42], [0.062, 8.098, 17.931], [4.896, 9.613, 23.363], [6.71, 9.837, 19.22], [-0.352, 6.853, 21.602], [5.882, 2.702, 16.114], [7.088, 7.936, 15.081], [8.395, 9.613, 23.367], [3.349, 9.707, 19.256], [8.398, 0.485, 21.892], [3.148, 8.32, 22.991], [9.919, 9.661, 19.078], [1.397, 7.174, 23.421], [4.825, 5.592, 19.837], [4.703, 7.266, 16.2], [6.649, 9.57, 21.407], [3.146, 6.846, 21.605], [4.818, 3.105, 19.301], [8.101, 8.612, 18.398], [3.669, 7.71, 14.082], [4.975, 1.818, 17.742], [-0.353, 1.605, 21.6], [8.281, 1.837, 17.149], [8.097, 1.31, 15.129], [6.648, 6.847, 21.603], [8.394, 4.363, 23.364], [1.425, 6.671, 17.877], [6.632, 0.464, 17.599], [3.449, 0.361, 17.682], [4.897, 1.921, 23.417], [3.143, 4.32, 21.411], [-0.262, 4.178, 19.338], [4.96, 0.438, 19.78], [6.645, 4.321, 21.409], [3.146, 1.598, 21.603], [4.895, 4.362, 23.367], [3.146, 3.069, 22.994], [8.399, 1.921, 23.42], [1.394, 0.486, 21.889], [1.476, 3.024, 19.452], [4.898, 7.172, 23.417], [6.647, 3.069, 22.992], [1.397, 4.364, 23.373], [6.705, 5.037, 15.598], [1.33, 8.115, 13.983], [5.192, 8.524, 19.019], [8.266, 8.104, 13.043], [7.451, 1.924, 12.146], [9.304, 5.226, 12.996], [-0.384, 0.63, 14.299], [8.882, 6.141, 15.714], [2.401, 3.397, 15.169], [4.592, 7.904, 11.205], [6.573, 3.773, 13.826], [1.705, -0.148, 13.883], [7.077, 2.776, 18.429], [7.646, 4.288, 11.924], [8.612, 10.134, 12.233], [8.428, 5.137, 19.765], [1.318, 1.547, 17.706], [0.98, 1.798, 15.584], [-0.061, 5.209, 17.579], [8.803, 8.108, 16.48]]}, "run_times": ["melt and quench of 2 cells with the learned potential PET-MAD, 64 runs (164 atoms): 2,525 to 8,018 s each on 4 vCPUs (AMD EPYC, Intel Xeon).", "r²SCAN relaxation in VASP, 128 runs (164 atoms): 1,011 to 12,956 s each on 16 vCPUs (AMD EPYC, Intel Xeon).", "HSE06 single point in VASP, 4 runs (164 atoms): 1,352 to 2,880 s each on 16 vCPUs (AMD EPYC)."]}